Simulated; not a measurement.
{"series": "Adatoms on Ru(0001) with Au in a quarter of its top layer", "what_changes": "the adatom", "about": "These values are gathered from the members' own records, and the series may have further members that aren't given here. A pair of members is compared in the methods that have both. The methods disagree on it if two put it in opposite orders, each by more than any stated margin, and it's otherwise too close to tell if one is within that margin. Signs are counted likewise. A percentage is null where the mean size is within the margin. Agreement between methods doesn't show that they're right.", "quantities": [{"quantity": "barrier for hopping, in the easiest direction, in eV", "methods_and_checks": ["Plane-wave PAW in the DFT code. Sites and paths were searched on a learned potential that was corrected to each member's first method, and were converged in every semilocal one, while any hybrid's values are single points. A barrier for hopping is the highest saddle on the lowest route that was found from the adatom's lowest site to a copy of it, less that site's energy. On flat faces, mostly of metals, r²SCAN+rVV10's barriers have a median error of 26% against 87 measurements, which misses our mark of 20%. No strained, capped, alloyed or partly covered metal was among them."], "members": [{"member": "Co", "note": "Its own record lists a doubt.", "r²SCAN+rVV10": 0.547, "PBEsol": 0.989, "RPBE": 0.792}, {"member": "Cu", "note": "Its own record lists a doubt.", "r²SCAN+rVV10": 0.358, "PBEsol": 0.381, "RPBE": 0.337}, {"member": "Mo", "note": "Its own record lists a doubt.", "r²SCAN+rVV10": 1.796, "PBEsol": 1.829, "RPBE": 1.781}, {"member": "Ru", "note": "Its own record lists a doubt.", "r²SCAN+rVV10": 1.392, "PBEsol": 1.675, "RPBE": 1.521}, {"member": "W", "note": "Its own record lists a doubt.", "r²SCAN+rVV10": 2.173, "PBEsol": 2.079, "RPBE": 2.029}], "agreement": {"margin": 0.02, "all methods": {"on_each_member's_sign": {"agree": 5, "disagree": 0}, "on_each_pair's_order": {"agree": 10, "disagree": 0}}, "PBEsol against r²SCAN+rVV10": {"on_each_member's_sign": {"agree": 5, "disagree": 0}, "on_each_pair's_order": {"agree": 10, "disagree": 0}, "mean_difference": 0.137, "mean_absolute_difference_as_percent_of_the_mean_size": 14.0, "mean_absolute_difference_in_changes_between_members_as_percent_of_their_mean_size": 27.3}, "RPBE against r²SCAN+rVV10": {"on_each_member's_sign": {"agree": 5, "disagree": 0}, "on_each_pair's_order": {"agree": 10, "disagree": 0}, "mean_difference": 0.0388, "mean_absolute_difference_as_percent_of_the_mean_size": 8.8, "mean_absolute_difference_in_changes_between_members_as_percent_of_their_mean_size": 19.0}}}, {"quantity": "adsorption energy, in eV", "methods_and_checks": ["Plane-wave PAW in the DFT code. Sites and paths were searched on a learned potential that was corrected to each member's first method, and were converged in every semilocal one, while any hybrid's values are single points. An adsorption energy is from the clean slab and the free atom, and is negative where the atom binds. Against 26 measured adsorption energies of metal atoms, nearly all on metals, r²SCAN+rVV10's median error is 26% (0.53 eV; always guessing the measured median gives 15%), and it binds too strongly in 21. That misses our mark of 10%."], "members": [{"member": "Co", "note": "Its own record lists a doubt.", "r²SCAN+rVV10": -3.968, "PBEsol": -4.847, "RPBE": -3.558}, {"member": "Cu", "note": "Its own record lists a doubt.", "r²SCAN+rVV10": -3.524, "PBEsol": -3.521, "RPBE": -2.699}, {"member": "Mo", "note": "Its own record lists a doubt.", "r²SCAN+rVV10": -5.14, "PBEsol": -6.2, "RPBE": -4.895}, {"member": "Ru", "note": "Its own record lists a doubt.", "r²SCAN+rVV10": -5.42, "PBEsol": -6.415, "RPBE": -4.936}, {"member": "W", "note": "Its own record lists a doubt.", "r²SCAN+rVV10": -6.921, "PBEsol": -7.749, "RPBE": -6.406}], "agreement": {"margin": 0.02, "all methods": {"on_each_member's_sign": {"agree": 5, "disagree": 0}, "on_each_pair's_order": {"agree": 10, "disagree": 0}}, "PBEsol against r²SCAN+rVV10": {"on_each_member's_sign": {"agree": 5, "disagree": 0}, "on_each_pair's_order": {"agree": 10, "disagree": 0}, "mean_difference": -0.752, "mean_absolute_difference_as_percent_of_the_mean_size": 15.1, "mean_absolute_difference_in_changes_between_members_as_percent_of_their_mean_size": 27.8}, "RPBE against r²SCAN+rVV10": {"on_each_member's_sign": {"agree": 5, "disagree": 0}, "on_each_pair's_order": {"agree": 10, "disagree": 0}, "mean_difference": 0.496, "mean_absolute_difference_as_percent_of_the_mean_size": 9.9, "mean_absolute_difference_in_changes_between_members_as_percent_of_their_mean_size": 15.3}}}, {"quantity": "barrier for exchange with a surface atom, in eV", "methods_and_checks": ["Plane-wave PAW in the DFT code. Sites and paths were searched on a learned potential that was corrected to each member's first method, and were converged in every semilocal one, while any hybrid's values are single points. In an exchange the adatom takes a surface atom's place, and that atom becomes the adatom. On flat faces, mostly of metals, r²SCAN+rVV10's barriers have a median error of 26% against 87 measurements, which misses our mark of 20%. No strained, capped, alloyed or partly covered metal was among them."], "members": [{"member": "Mo", "note": "Its own record lists a doubt.", "r²SCAN+rVV10": 2.154, "PBEsol": 2.287, "RPBE": 1.759}, {"member": "W", "note": "Its own record lists a doubt.", "r²SCAN+rVV10": 2.257, "PBEsol": 2.428, "RPBE": 1.889}], "agreement": {"margin": 0.02, "all methods": {"on_each_member's_sign": {"agree": 2, "disagree": 0}, "on_each_pair's_order": {"agree": 1, "disagree": 0}}, "PBEsol against r²SCAN+rVV10": {"on_each_member's_sign": {"agree": 2, "disagree": 0}, "on_each_pair's_order": {"agree": 1, "disagree": 0}, "mean_difference": 0.152, "mean_absolute_difference_as_percent_of_the_mean_size": 6.9, "mean_absolute_difference_in_changes_between_members_as_percent_of_their_mean_size": 36.9}, "RPBE against r²SCAN+rVV10": {"on_each_member's_sign": {"agree": 2, "disagree": 0}, "on_each_pair's_order": {"agree": 1, "disagree": 0}, "mean_difference": -0.382, "mean_absolute_difference_as_percent_of_the_mean_size": 17.3, "mean_absolute_difference_in_changes_between_members_as_percent_of_their_mean_size": 26.2}}}]}